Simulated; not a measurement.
{"formula": "Ti3Ir2CuGaAl2", "space_group": "Amm2", "property": "magnetic ground state among collinear orders", "method": {"name": "r²SCAN", "program": "dft", "known_error": "On metals with no moment on V to Ni or in an f shell in our tests, it told rightly whether a magnet has a net moment or is an antiferromagnet in 4 of 7, gave moments to 7 of 18 that have no magnetic order, and made weak magnets' moments several times too large. Its competing phases and elements may have used any of our builds. Put on one zero, their energies agreed within 0.13 meV per atom in nine of ten, but about one magnetic run in fifty ended in another state."}, "notes": ["The moments are spins alone, and a site's is that within a sphere whose radius is about 0.4 of its atom's shortest bond.", "A label such as Ti1 counts that element's sites, in the structure's order.", "The values with spin–orbit coupling rest on a further run, with no atom moved and the spins started along c. All the others leave it out."], "caution": "Some of these results are doubtful; see the notes after them.", "structure": {"cell": {"a": 2.983, "b": 12.417, "c": 7.189}, "sites": [["Ti", "2a", 0, 0, 0], ["Ti", "4d", 0, 0.1914, 0.4177], ["Ir", "4e", 0.5, 0.1702, 0.1109], ["Cu", "2a", 0, 0, 0.6105], ["Ga", "2b", 0.5, 0, 0.3347], ["Al", "4e", 0.5, 0.1361, 0.7518]], "relaxed_in": "r²SCAN", "starting_structure": "a calculated one from the Open Quantum Materials Database"}, "values": {"magnetic_order": "ferromagnetic", "kind_of_order_is_decided_in_this_method": false, "net_moment_μB_per_formula_unit": 0.08, "magnetisation_T": 0.007, "site_moments_μB": {"Ti1": 0.2, "Ti2": -0.07}, "spin_polarisation_at_fermi_level_percent": -26, "with_spin_orbit": {"sizes_of_spin_moments_μB": {"Ti": {"from": 0.05, "to": 0.19}}, "net_spin_moment_μB_per_formula_unit": 0.12}, "without_it_on_the_same_k_points": {"sizes_of_spin_moments_μB": {"Ti": {"from": 0.06, "to": 0.2}}, "net_spin_moment_μB_per_formula_unit": 0.12}, "list_of_orders": [{"order": "parallel spins", "energy_meV_per_magnetic_atom": 0}, {"order": "spins opposed in half of the Ti1–Ti1 pairs at 7.17 Å", "energy_meV_per_magnetic_atom": 0.0}, {"order": "spins opposed in all of the Ti1–Ti1 pairs at 7.17 Å", "energy_meV_per_magnetic_atom": 0.7}, {"order": "no moments", "energy_meV_per_magnetic_atom": 5.1}]}, "ground_state": {"method": "r²SCAN", "program": "dft", "energy_above_hull_meV_per_atom": 28}, "notes_on_the_results": {"notes": ["By their coarse meshes of k-points, the list's energies can be several meV off.", "The polarisation is averaged over about 0.1 eV, and is negative since it favours the minority spin.", "The magnetic order is undecided, since the lowest states are too close to rank with confidence. The values are for one of them. DFT often gives a metal weak moments that the real one lacks, so this one's may not be real.", "This is the lowest state found from seven collinear starts. The list's distances and energies, per magnetic atom, are from rougher runs with fewer k-points, on the structure relaxed from parallel spins. With the full k-points, and relaxed only where that promised a gain, the best other state lies 0.2 meV per magnetic atom higher. The atoms that count as magnetic here are 1/3 of the Ti."]}}